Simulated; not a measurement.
{"formula": "CoGa2O4", "space_group": "Imm2", "property": "relaxed structure and ground state", "method": {"name": "PBEsol", "program": "VASP 6.6.1", "in_general": "The crystal is relaxed with density functional theory in VASP, a plane-wave PAW code, using PBEsol, a GGA functional, with spin. DFT starts from a learned potential's guess (PET-MAD or PET-OMat) where that lies near the starting structure, and from the starting structure too where the guess goes far. A few collinear magnetic orders are tried wherever a moment survives, and the relaxation keeps the starting symmetry unless such an order lowers it. All this is at 0 K, for perfectly ordered crystals, without zero-point energy, spin–orbit coupling, a Hubbard U or long-range dispersion forces. VASP gives the energies, forces and stresses, and our own optimiser moves the atoms and the cell, with the stress corrected for the finite cutoff.", "caveats": ["The ground state's runs didn't search the filling of the open d or f shell, so a state of lower energy, perhaps with a gap, may have been missed.", "The real crystal is a cubic spinel with somewhat over half its Co on octahedral sites, mixed with Ga, and the rest on tetrahedral ones. This is an ordered model with all of it on octahedral sites, in Imma, whose a and b axes lie at 45° to the cube's."]}, "caution": "Some of these results are doubtful; see the notes after them.", "values": {"volume_Å3_per_atom": 10.15, "density_g_per_cm3": 6.13, "formation_energy_eV_per_atom": -1.557, "band_gap_eV": 0.0, "magnetic_order": "antiferromagnetic", "net_spin_moment_μB_per_formula_unit": 0.0, "largest_atomic_spin_moment_μB": 2.42}, "structure": {"cell": {"a": 5.656, "b": 5.982, "c": 8.4}, "sites": [["Co", "4c", 0.2231, 0, 0], ["Ga", "2a", 0, 0, 0.3888], ["Ga", "2b", 0, 0.5, 0.1194], ["Ga", "4d", 0, 0.2538, 0.7438], ["O", "4c", 0.2321, 0, 0.7513], ["O", "4c", 0.2585, 0, 0.2445], ["O", "4d", 0, 0.2575, 0.9808], ["O", "4d", 0, 0.2642, 0.5105]], "relaxed_in": "PBEsol", "starting_structure": "a calculated one from the Alexandria database", "before_relaxation": {"space_group": "Imma", "cell": {"a": 5.86, "b": 6.003, "c": 8.452}, "sites": [["Co", "4c", 0.25, 0.25, 0.25], ["Ga", "4a", 0, 0, 0], ["Ga", "4e", 0, 0.25, 0.6348], ["O", "8h", 0, 0.0065, 0.2361], ["O", "8i", 0.2352, 0.25, 0.9984]]}}, "notes_on_the_results": {"notes": ["Relaxed CoGa₂O₄: space group Imm2, 14 atoms in the primitive cell, 10.15 Å³ per atom, 6.13 g/cm³", "The crystal began in space group Imma with 14 atoms in the primitive cell, and lost some of that symmetry.", "Neighbours: Co has 6 O at 2.00 to 2.11 Å and 1 Co at 2.52 Å [CoO₆ octahedron, angles 83 to 101°]. Ga1 and Ga2 have 4 O at 1.86 to 1.90 Å [GaO₄ tetrahedron, angles 101 to 114°]. Ga3 has 6 O (1 at 1.96, 1 at 1.99 and 4 at 2.01 Å) [GaO₆ octahedron, angles 82 to 96°]. O1 and O2 have 3 Ga at 1.88 to 2.01 Å and 1 Co at 2.06 to 2.09 Å. O3 and O4 have 2 Ga at 1.86 to 1.99 Å and 2 Co at 2.00 to 2.11 Å. The shortest Co–Ga distance is 2.92 Å and Ga–Ga 2.95 Å.", "Formation energy: −1.557 eV per atom, from ferromagnetic hcp Co (space group P6_3/mmc), α-Ga (space group Cmce) and O₂ molecules.", "Magnetism: antiferromagnetic, with no net moment. Spins are parallel out to 2.52 Å, and opposed in all of the Co–Co pairs at 3.13 Å. The spins form (110) layers 1.8 to 2.3 Å apart, two up and two down. The moments within atomic spheres, whose radii are about 0.4 of each atom's shortest bond and so grow with it, are Co ±2.42, O3 ±0.12, O2 ±0.05, O1 ±0.05 μB.", "This is the lowest state found from nine collinear starts. On the structure to which parallel spins first relaxed, rougher runs with fewer k-points give the states these energies in meV per Co, by the share of Co–Co pairs that are opposed: none at 2.84 Å, half at 5.15 Å and all at 5.96 Å, −16.5; none at 2.84 Å, all at 5.15 Å and none at 5.96 Å, −15.4; parallel, 0; this order (half at 2.84 Å, half at 5.15 Å and all at 5.96 Å), +27; all at 2.84 Å, none at 5.15 Å and none at 5.96 Å, +64. With each relaxed and with the full k-points, this state lies 11.9 meV per Co below parallel spins. The order that is lowest in the list ends 6.1 meV per Co above this one. It seems to lack the change of structure that this one has. So that difference may be no coupling of the spins, and the pattern of the opposed spins is in doubt. The list leaves out further states, from +34 up.", "This order ends lower than in the list, after a relaxation that shifts atoms by up to 0.15 Å.", "Parallel spins gain 10.9 meV per Co by a distortion that changes the crystal's symmetry, to which an opposed order led, and the comparison allows for that.", "Band gap (PBEsol): none, or under 0.05 eV, as the valence and conduction bands touch or nearly do. The density of states at the Fermi level, averaged over about 0.1 eV, is 0.54 per eV per atom."], "on_the_method": {"caveats": ["The order that is lowest in the list ends 6.1 meV per Co above this one. It seems to lack the change of structure that this one has. So that difference may be no coupling of the spins, and the pattern of the opposed spins is in doubt."]}}, "run_times": {"this_calculation": ["The learned potential PET-OMat, first guess at the structure, which DFT may not use (14 atoms): 7 s on 4 vCPUs (AMD EPYC).", "VASP, PBEsol single point, 7 runs (14 atoms): from 46 s (5×5×5 k-mesh, light settings) to 5.0 min (7×7×7 k-mesh, spin-polarised) on 16 vCPUs, summing to 13 min.", "VASP, PBEsol single point, 12 runs (28 atoms, spin-polarised): from 2.5 min (64 k-points, light settings) to 23 min (192 k-points) on 32 vCPUs, summing to 83 min.", "The learned potential PET-OMat, finite-difference Hessian to precondition DFT's relaxation, 5 runs: from 10 s (14 atoms) to 17 s (28 atoms) on 4 vCPUs (AMD EPYC), summing to 63 s.", "VASP, PBEsol relaxation, 3 runs (14 atoms): from 3.9 min (144 k-points, 6 steps) to 7.6 min (5×5×5 k-mesh, spin-polarised, 4 steps) on 16 vCPUs, summing to 16 min.", "VASP, PBEsol relaxation, 2 runs (28 atoms, 72 k-points, spin-polarised): 18 min (5 steps) and 65 min (14 steps) on 32 vCPUs.", "VASP, PBEsol single point with band energies (28 atoms, 192 k-points, bands at 151 k-points, spin-polarised): 28 min on 32 vCPUs (Intel Xeon).", "Together these used 111 vCPU-hours."]}}